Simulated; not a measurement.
{"material": "amorphous Be₀.₆Hf₀.₄O₁.₄ on Ge", "family": "amorphous insulators on silicon, germanium and other cubic channels", "design": {"channel": "Ge", "host": "Be", "guest": "Hf", "share": 0.4, "nitrogen": 0}, "what": "one cell of amorphous Be₀.₆Hf₀.₄O₁.₄", "formula": "Be30Hf20O70", "method": "Quenched from the melt with the learned potential PET-MAD, which also gave the vibrations, and relaxed with its cell in r²SCAN (our DFT code). The gap with vibrations is from one snapshot, so its difference from the gap at rest is noisy. A gap is at Γ. It passes over one filled level for every 20 anions, and up to as many empty ones that are spread over fewer than ten atoms. The optical permittivity is from r²SCAN in VASP.", "check_against_measurements": {"summary": "This method failed its check, against internal photoemission from one group on 12 channels and photoemission from seven groups on silicon. Between channels, a change in the insulator's conduction edge over the channel's valence edge was 0.68 eV off (root mean square), where 0.5 was allowed and predicting no change gives 0.70. A change of insulator was 0.69 eV off for electrons, against 0.64, and 0.87 for holes, against 0.92. Without silica, both were about twice as far off as predicting no change. Against internal photoemission, the conduction edges of insulators other than silica lay 0.5 eV too low on silicon, on average, and 0.5 eV too high on germanium. Barriers for holes were 0.7 eV too high on average, and Al₂O₃'s and HfO₂'s on silicon 0.9 to 2.3 eV too high. Nine of the alloy channels weren't compared, SiGe among them. The channel's gap, which the barrier for electrons subtracts, is unchecked, as are the density, the permittivity and the bonds.", "properties": {}}, "caveats": ["By our own rule, a cell is partly crystallised if its cations' strongest Bragg peak is over half a perfect crystal's. Glassy ones have 0.15 to 0.4 of it, and some lie between.", "The hybrid's gaps of these glasses can miss those of real films by about 2 eV either way. Silica's is 9.9 eV against a measured 8.9 (Afanas'ev and Stesmans, 2000)."], "quench_ps": 13.8, "partly_crystallised": false, "density_g_cm3": 6.255, "optical_permittivity_zz": 3.439, "gap_ev": {"r2scan": 4.958, "hse06": 6.046, "dielectric_dependent_pbe0": 7.188, "dielectric_dependent_pbe0_with_vibrations": 7.024}, "cations": {"Be": {"anions_around": 3.5, "median_bond_angstrom": 1.608}, "Hf": {"anions_around": 6.1, "median_bond_angstrom": 2.086}}, "largest_force_left_ev_angstrom": 0.047, "structure_from_learned_potential": {"lattice_angstrom": [[10.949, 0.0, 0.0], [0.0, 10.949, 0.0], [0.0, 0.0, 10.949]], "sites_fractional": [["O", 0.2538, 0.7547, 0.3669], ["O", 0.7216, 0.2564, 0.0571], ["Hf", 0.5945, 0.8985, 0.4414], ["O", 0.3672, 0.2849, 0.0879], ["O", 0.1258, 0.0508, 0.1533], ["Be", 0.1338, 0.4632, 0.8122], ["Be", 0.9627, 0.5582, 0.5511], ["O", 0.0569, 0.8877, 0.3633], ["O", 0.7349, 0.3779, 0.7106], ["Hf", 0.8656, 0.2076, 0.1456], ["O", 0.6548, 0.0986, 0.8874], ["O", 0.4435, 0.9815, 0.5455], ["Be", 0.9829, 0.091, 0.8622], ["O", 0.1631, 0.2224, 0.97], ["Be", 0.9068, 0.9597, 0.6666], ["O", 0.0865, 0.2186, 0.4653], ["Be", 0.9418, 0.7003, 0.1944], ["O", 0.0554, 0.6592, 0.2837], ["O", 0.4828, 0.7413, 0.4382], ["Be", 0.2111, 0.9734, 0.874], ["Be", 0.7376, 0.0077, 0.8208], ["Hf", 0.8883, 0.8292, 0.4423], ["Be", 0.7393, 0.6324, 0.2633], ["Be", 0.0362, 0.8391, 0.0155], ["Be", 0.8276, 0.777, 0.7615], ["O", 0.451, 0.4681, 0.4172], ["O", 0.8656, 0.0548, 0.7668], ["O", 0.696, 0.5499, 0.3682], ["Be", 0.2902, 0.2697, 0.9703], ["O", 0.7758, 0.045, 0.1094], ["Hf", 0.7983, 0.1254, 0.4253], ["O", 0.7281, 0.8685, 0.7943], ["O", 0.4212, 0.4992, 0.9617], ["Hf", 0.1043, 0.7397, 0.7385], ["O", 0.576, 0.4266, 0.1316], ["Be", 0.4665, 0.3797, 0.0424], ["Hf", 0.1003, 0.066, 0.3326], ["O", 0.3316, 0.3085, 0.8403], ["O", 0.69, 0.6695, 0.1398], ["O", 0.5904, 0.6727, 0.882], ["Be", 0.583, 0.2082, 0.8368], ["Be", 0.8217, 0.3612, 0.6058], ["Hf", 0.4835, 0.594, 0.5646], ["Be", 0.4429, 0.4074, 0.8423], ["O", 0.1669, 0.8184, 0.0881], ["Hf", 0.6031, 0.39, 0.3349], ["O", 0.7469, 0.4805, 0.9524], ["O", 0.2137, 0.8081, 0.6025], ["O", 0.9298, 0.5668, 0.1324], ["O", 0.9312, 0.4238, 0.5394], ["Be", 0.664, 0.3729, 0.0121], ["O", 0.2402, 0.8268, 0.8386], ["Hf", 0.2236, 0.2227, 0.718], ["Be", 0.6012, 0.3441, 0.6574], ["Hf", 0.6741, 0.5417, 0.7855], ["O", 0.9572, 0.1735, 0.984], ["O", 0.2635, 0.043, 0.7497], ["O", 0.9357, 0.1215, 0.2975], ["O", 0.6136, 0.3227, 0.5122], ["O", 0.496, 0.2192, 0.3356], ["Be", 0.6146, 0.8173, 0.8699], ["Be", 0.2186, 0.2674, 0.4264], ["O", 0.4399, 0.6116, 0.214], ["Hf", 0.9153, 0.5624, 0.954], ["O", 0.6629, 0.5918, 0.6049], ["O", 0.2054, 0.4104, 0.3563], ["O", 0.0281, 0.4274, 0.9042], ["O", 0.0738, 0.6039, 0.6194], ["O", 0.2938, 0.0076, 0.9881], ["O", 0.8828, 0.6541, 0.5003], ["Hf", 0.3957, 0.1473, 0.2051], ["O", 0.4884, 0.9031, 0.8347], ["O", 0.506, 0.4593, 0.714], ["O", 0.3114, 0.2426, 0.5529], ["Be", 0.3122, 0.4815, 0.4147], ["Be", 0.1864, 0.5187, 0.6212], ["O", 0.1602, 0.3986, 0.6878], ["O", 0.6347, 0.8633, 0.013], ["Be", 0.2518, 0.7163, 0.5026], ["O", 0.9446, 0.8288, 0.6938], ["O", 0.5399, 0.2146, 0.7004], ["O", 0.77, 0.9521, 0.3448], ["O", 0.5337, 0.09, 0.0949], ["Hf", 0.4645, 0.9394, 0.0126], ["Be", 0.92, 0.163, 0.6902], ["Be", 0.1264, 0.7724, 0.3157], ["O", 0.5692, 0.8715, 0.261], ["Hf", 0.5378, 0.6127, 0.0586], ["Be", 0.2286, 0.9506, 0.1095], ["Be", 0.9891, 0.2974, 0.5213], ["Be", 0.7404, 0.6359, 0.4947], ["O", 0.4044, 0.76, 0.0478], ["O", 0.3497, 0.9544, 0.2], ["O", 0.068, 0.9847, 0.9217], ["Hf", 0.0924, 0.4869, 0.2169], ["Be", 0.0438, 0.3011, 0.9914], ["O", 0.4326, 0.7212, 0.6749], ["O", 0.7549, 0.2682, 0.3099], ["Be", 0.6686, 0.12, 0.034], ["O", 0.9052, 0.9972, 0.5335], ["O", 0.0438, 0.1768, 0.7476], ["O", 0.0109, 0.3361, 0.1396], ["O", 0.0394, 0.7149, 0.9234], ["O", 0.2839, 0.5728, 0.5289], ["Be", 0.0942, 0.1026, 0.0207], ["Hf", 0.4865, 0.1747, 0.5299], ["O", 0.202, 0.5885, 0.8172], ["O", 0.8354, 0.6405, 0.7979], ["O", 0.8675, 0.225, 0.575], ["Hf", 0.4066, 0.7738, 0.2675], ["O", 0.5541, 0.3281, 0.9156], ["O", 0.6425, 0.0721, 0.498], ["Hf", 0.3678, 0.8884, 0.6936], ["Hf", 0.2422, 0.6818, 0.9809], ["Hf", 0.7486, 0.8684, 0.1584], ["O", 0.8319, 0.7389, 0.2877], ["O", 0.1943, 0.5445, 0.0887], ["O", 0.7167, 0.794, 0.5138], ["O", 0.9208, 0.8175, 0.0995], ["O", 0.2592, 0.16, 0.3328]]}, "structure_after_r2scan": {"lattice_angstrom": [[11.266, -0.065, 0.116], [-0.065, 10.811, 0.07], [0.116, 0.07, 10.813]], "sites_fractional": [["O", 0.2493, 0.7522, 0.3624], ["O", 0.7239, 0.2571, 0.0574], ["Hf", 0.5942, 0.8983, 0.4385], ["O", 0.366, 0.2836, 0.087], ["O", 0.1309, 0.0538, 0.1518], ["Be", 0.1294, 0.4649, 0.8134], ["Be", 0.9626, 0.5634, 0.5522], ["O", 0.0549, 0.8896, 0.3665], ["O", 0.7337, 0.3764, 0.7046], ["Hf", 0.8638, 0.2069, 0.1444], ["O", 0.6567, 0.0978, 0.8877], ["O", 0.4448, 0.9809, 0.5447], ["Be", 0.9882, 0.0902, 0.8619], ["O", 0.1637, 0.2289, 0.9651], ["Be", 0.9026, 0.9576, 0.6714], ["O", 0.0876, 0.2211, 0.4636], ["Be", 0.9401, 0.7003, 0.1945], ["O", 0.0495, 0.6609, 0.2862], ["O", 0.4762, 0.7446, 0.4422], ["Be", 0.2149, 0.9746, 0.8737], ["Be", 0.7421, 0.0089, 0.8244], ["Hf", 0.8839, 0.8294, 0.4384], ["Be", 0.7394, 0.6283, 0.2603], ["Be", 0.0374, 0.8409, 0.0155], ["Be", 0.8321, 0.7763, 0.764], ["O", 0.4508, 0.4657, 0.4189], ["O", 0.8695, 0.056, 0.773], ["O", 0.6954, 0.5485, 0.3702], ["Be", 0.2909, 0.2709, 0.9696], ["O", 0.7744, 0.0435, 0.1046], ["Hf", 0.7954, 0.1252, 0.4263], ["O", 0.7329, 0.8687, 0.7929], ["O", 0.4262, 0.4978, 0.9626], ["Hf", 0.1066, 0.7424, 0.738], ["O", 0.5737, 0.4241, 0.1325], ["Be", 0.4679, 0.3776, 0.0431], ["Hf", 0.0974, 0.0704, 0.3313], ["O", 0.3369, 0.3077, 0.838], ["O", 0.6896, 0.6653, 0.1368], ["O", 0.5916, 0.6724, 0.8781], ["Be", 0.5848, 0.2064, 0.8374], ["Be", 0.8263, 0.3611, 0.6045], ["Hf", 0.4811, 0.5907, 0.5695], ["Be", 0.4468, 0.4045, 0.8427], ["O", 0.165, 0.82, 0.0897], ["Hf", 0.6014, 0.3891, 0.3338], ["O", 0.7478, 0.4785, 0.9533], ["O", 0.2197, 0.8091, 0.6014], ["O", 0.9286, 0.5654, 0.1349], ["O", 0.935, 0.4266, 0.5372], ["Be", 0.6629, 0.3721, 0.0137], ["O", 0.24, 0.8275, 0.8398], ["Hf", 0.2249, 0.2241, 0.7203], ["Be", 0.6026, 0.3421, 0.6556], ["Hf", 0.676, 0.5394, 0.786], ["O", 0.9628, 0.1727, 0.9854], ["O", 0.2659, 0.0432, 0.7471], ["O", 0.9351, 0.123, 0.2982], ["O", 0.6106, 0.3219, 0.511], ["O", 0.4934, 0.2175, 0.3363], ["Be", 0.6157, 0.8181, 0.8663], ["Be", 0.2204, 0.2665, 0.4274], ["O", 0.442, 0.6124, 0.2177], ["Hf", 0.9122, 0.5622, 0.9554], ["O", 0.6564, 0.5968, 0.6068], ["O", 0.2084, 0.4125, 0.3566], ["O", 0.0241, 0.4291, 0.9055], ["O", 0.0753, 0.6077, 0.614], ["O", 0.2988, 0.0089, 0.9852], ["O", 0.8766, 0.6568, 0.51], ["Hf", 0.395, 0.1463, 0.2067], ["O", 0.4923, 0.9036, 0.8299], ["O", 0.5098, 0.4554, 0.7148], ["O", 0.3114, 0.2424, 0.5526], ["Be", 0.3157, 0.4811, 0.4137], ["Be", 0.1829, 0.519, 0.6155], ["O", 0.1581, 0.3996, 0.689], ["O", 0.63, 0.8609, 0.0119], ["Be", 0.2529, 0.7154, 0.5005], ["O", 0.9497, 0.8303, 0.7015], ["O", 0.5405, 0.2113, 0.7022], ["O", 0.7684, 0.9529, 0.3402], ["O", 0.534, 0.0919, 0.0953], ["Hf", 0.4668, 0.9416, 0.0093], ["Be", 0.9252, 0.1628, 0.6906], ["Be", 0.1239, 0.7738, 0.3161], ["O", 0.5684, 0.871, 0.2576], ["Hf", 0.5359, 0.6156, 0.058], ["Be", 0.2315, 0.9523, 0.1083], ["Be", 0.9915, 0.2989, 0.5197], ["Be", 0.7366, 0.6377, 0.4959], ["O", 0.401, 0.7599, 0.0472], ["O", 0.3496, 0.9541, 0.1989], ["O", 0.0742, 0.9863, 0.9222], ["Hf", 0.0897, 0.4864, 0.2224], ["Be", 0.045, 0.3035, 0.9931], ["O", 0.4252, 0.7139, 0.6826], ["O", 0.753, 0.2677, 0.309], ["Be", 0.6689, 0.1205, 0.0357], ["O", 0.8933, 0.9933, 0.5364], ["O", 0.047, 0.1737, 0.7436], ["O", 0.0112, 0.3357, 0.1424], ["O", 0.0383, 0.7152, 0.9245], ["O", 0.2851, 0.572, 0.5285], ["Be", 0.0965, 0.1053, 0.0198], ["Hf", 0.4849, 0.1731, 0.5319], ["O", 0.1976, 0.5901, 0.8189], ["O", 0.8348, 0.6383, 0.7968], ["O", 0.8718, 0.2247, 0.5749], ["Hf", 0.4058, 0.7752, 0.2702], ["O", 0.5567, 0.3264, 0.9169], ["O", 0.6395, 0.0733, 0.4942], ["Hf", 0.3694, 0.8856, 0.6942], ["Hf", 0.2407, 0.6843, 0.9821], ["Hf", 0.7471, 0.8653, 0.1552], ["O", 0.8292, 0.7356, 0.2858], ["O", 0.1924, 0.5444, 0.0936], ["O", 0.7123, 0.792, 0.5065], ["O", 0.9199, 0.8202, 0.0975], ["O", 0.2578, 0.1582, 0.3332]]}, "run_times": ["r²SCAN and HSE06 on the channel's crystal in our DFT code (8 atoms): 44 s on 16 vCPUs (Intel Xeon).", "melt, quench and vibrations of the glass with PET-MAD, 6 runs (120 atoms): 1,316 to 4,186 s each on 4 vCPUs (AMD EPYC, Intel Xeon).", "r²SCAN relaxation of the glass in our DFT code, 6 runs (120 atoms): 196 to 1,055 s each on 16 vCPUs (AMD EPYC, Intel Xeon).", "levels of the glass in our DFT code, once with HSE06 and twice with dielectric-dependent PBE0, 6 runs (120 atoms): 458 to 954 s each on 16 vCPUs (AMD EPYC, Intel Xeon).", "melt and quench of the insulator on the channel with PET-MAD, 10 runs (248 atoms): 829 to 1,494 s each on 16 vCPUs (AMD EPYC, Intel Xeon).", "r²SCAN relaxation of the stack in our DFT code, 10 runs (248 atoms): 217 to 675 s each on 16 vCPUs (AMD EPYC, Intel Xeon)."]}